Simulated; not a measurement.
{"property": "adsorption energy", "adsorbate": "aniline", "adsorbate_name": "aniline", "adsorbate_formula": "C6H7N", "surface": "bare α-Al₂O₃(0001)", "series": ["Adsorption of ammonia and the primary amines, RNH2, on bare α-Al₂O₃(0001), changing the group R", "Adsorption of substituted benzenes on bare α-Al₂O₃(0001), changing the substituent", "Adsorption of aniline on bare oxides, changing the oxide", "Adsorption of aniline on bare Al₂O₃, changing its form and face", "Adsorption of aniline on α-Al₂O₃(0001), changing how the surface is ended"], "definition": "The energy of the slab with one adsorbate, less those of the relaxed clean slab and the free adsorbate, so that a negative one means binding. It has no zero-point, thermal or spin–orbit term.", "method": "Plane-wave PAW DFT, with a dipole correction and Gaussian smearing of 0.01 eV, extrapolated to none. r²SCAN+rVV10 relaxed the slabs at a cutoff of 570 eV with the Γ point. rev-vdW-DF2, RPBE-D3, HSE06-D3 and ωB97M-V are self-consistent single points on those structures, at 510 eV (570 for ωB97M-V). D3 is the dftd3 library's, with zero damping for RPBE and Becke–Johnson damping for HSE06. The free adsorbate is in a box, at Γ, relaxed from a conformer that the learned potential OrbMol chose. The DFT code's cutoffs are the middle of a smooth edge, and its single points have its search for lower electronic states. The slab's runs have no spin, and that with the adsorbate was tested for a magnetic state.", "slab": "The slab was cut from the bulk crystal, with 4 Al–O₃–Al layers, of which the lowest is held. Its back is bare and relaxed. Its cell has 56 Al and 84 O, and one adsorbate on one side, which is 0.73 per nm².", "search": "The learned potential PET-MAD with D3 and another learned potential proposed poses from 240 starts and 64 further moves. DFT took a few steps in 10 trials, and went on to relax 2. The search was for the whole molecule, and didn't look for its reactions, whose products may lie much lower. Starts were put in contact, so a barrier may lie between the gas and a structure here.", "known_errors": "Against 25 measured energies of small molecules on bare MgO, TiO₂ and ZnO, r²SCAN+rVV10 passed our check. It missed them by 0.12 eV on average (20% of their mean), always binding too strongly, and changes between like cases by 0.08 eV (23%). The other methods' errors in the energies were 9% in rev-vdW-DF2, 17% in RPBE-D3, 24% in HSE06-D3 and 19% in ωB97M-V. In 76 adsorptions of molecules on silicon and, less often, its oxide and nitride, mostly weak ones, the mean differences from our values corrected to CCSD(T) were 8% (0.05 eV) for r²SCAN+rVV10, 10% for rev-vdW-DF2, 12% for ωB97M-V, 15% for RPBE-D3 and 17% for HSE06-D3. In 70 random cases, two searches that were at least as thorough as this one differed by over 0.05 eV in five (by up to 1.2 eV, or about 50%), and in a sixth only one of them found a minimum with the molecule whole. So a lower structure is missed in a few per cent or more. In 25 cases, 1.3 to 2 times the area moved the energy by 0.02 eV on average (1%), and 0.19 at most. In 27 cases on nine crystalline faces, a slab half as thick again moved it by 0.01 eV on average (1%) and 0.08 at most, but on rutile TiO₂(110) the thickness moved it by up to 0.3 eV (12%).", "adsorption_energy_eV": {"r²SCAN+rVV10": -2.25, "rev-vdW-DF2": -1.99, "RPBE-D3": -1.97, "HSE06-D3": -2.39, "ωB97M-V": -2.32}, "agreement": "The 5 functionals agree on the sign. They span 0.42 eV, or 19% of r²SCAN+rVV10's value.", "log10_of_the_desorption_rate_per_s": {"about": "Only an estimate, which takes the binding energy for the barrier. Its prefactor of 1e16 per second is assumed, and could be off by two or three powers of ten. Each 0.1 eV of error in the energy is about another, and r²SCAN+rVV10 mostly binds too strongly, so the true rate is probably higher, and may lie outside the range. A reaction may come first.", "150 °C": {"r²SCAN+rVV10": -11, "range_over_the_functionals": [-12, -7]}, "300 °C": {"r²SCAN+rVV10": -4, "range_over_the_functionals": [-5, -1]}}, "in_r²SCAN+rVV10": {"geometry": {"about": "A bond here is a distance within 0.4 Å of the sum of two covalent radii, or 0.3 Å with H.", "binding": "Its N is bonded to 1 Al of the surface.", "bonds_to_the_surface": {"adsorbate N (which had bonds to 1 C and 2 H) to surface Al (which had bonds to 3 O)": {"ang": [2.03], "bond_index_ICOBI": [0.36]}}, "height_of_its_lowest_N_over_the_outermost_Al_and_O_ang": 2.39, "its_most_changed_bonds_free_and_adsorbed_ang": {"C–N": [[1.39, 1.444]], "C–C": [[1.39, 1.403], [1.39, 1.403], [1.399, 1.389], [1.399, 1.39]], "N–H": [[1.007, 1.017], [1.007, 1.017]]}, "angles_free_and_adsorbed_deg": {"at its bonded N": [[112.3, 115.4, 115.4], [108.8, 111.5, 111.7]]}, "largest_move_in_the_slab_but_for_H_ang": {"Al": 0.27}, "shortest_distance_to_its_periodic_images_ang": 6.95}, "parts_of_the_energy_eV": {"straining_the_slab": 0.51, "straining_the_adsorbate": 0.09, "joining_the_two_in_those_shapes": -2.85}, "rVV10's_term_within_the_whole_eV": -0.49, "bader_charges_e": {"net_on_the_adsorbate's_atoms": 0.04, "at_its_closest_bonds_before_and_after": {"adsorbate N (which had bonds to 1 C and 2 H)": [-1.15, -1.25], "surface Al (which had bonds to 3 O)": [2.55, 2.56]}}, "dipole_of_the_free_adsorbate_debye": 1.7, "shift_of_the_vacuum_level_on_adsorption_eV": -0.88, "other_relaxed_structures": [{"binding": "1 of its C is bonded to 1 Al of the surface.", "closest_bonds": ["adsorbate C (which had bonds to 2 C and 1 H) to surface Al (which had bonds to 3 O), 2.19 Å"], "energy_from_the_same_zero_eV": -1.42}], "structure": {"about": "In Å, from the slab's nearest atom, with z along the outward normal.", "cell_ang": [[12.576, 0.0, 0.0], [-6.288, 10.891, 0.0], [0.0, 0.0, 28.0]], "adsorbate": ["N -0.26 0.14 2.01", "C -1.61 0.58 2.27", "C -1.88 1.94 2.29", "C -3.19 2.38 2.34", "C -4.24 1.44 2.36", "C -3.94 0.07 2.38", "C -2.63 -0.36 2.32", "H -0.07 -0.77 2.44", "H 0.43 0.81 2.36", "H -1.07 2.66 2.19", "H -3.41 3.44 2.29", "H -5.27 1.78 2.45", "H -4.75 -0.66 2.37", "H -2.40 -1.41 2.25"], "nearest_atoms_of_the_slab": ["Al 0.00 0.00 0.00", "Al -4.45 1.54 0.00", "O -0.27 1.63 -0.45", "O -1.27 -1.06 -0.44", "O -2.18 3.57 -0.42", "O -4.74 3.17 -0.40", "O -3.84 -1.45 -0.41", "O -2.92 0.96 -0.46", "O 1.56 -0.58 -0.40", "O -5.75 0.50 -0.40", "Al -0.88 4.66 -0.50", "Al -3.57 -3.12 -0.44", "O 0.69 4.05 -0.41", "O -3.80 5.61 -0.40", "O -1.99 -3.71 -0.41", "O 2.31 2.03 -0.39", "O -6.48 -2.14 -0.40", "Al -1.78 2.05 -1.30", "O -7.38 2.51 -0.39", "O 0.64 -3.01 -0.39", "Al -5.36 -1.02 -1.27"]}}, "orbital_levels_from_the_vacuum_eV": {"about": "A thin slab's edges differ from a thick crystal's, and may be those of either face. An empty level within 1.2 eV of the vacuum is left out.", "r²SCAN+rVV10": {"clean_slab_over_the_whole_zone": {"highest_filled": -6.63, "lowest_empty": -1.29}, "free_adsorbate": {"highest_filled": -5.13}, "with_the_adsorbate_on_the_mesh": {"highest_filled": -5.68, "lowest_empty": -1.83, "shares_of_those_on_the_adsorbate": [0.01, 0.9]}}, "HSE06": {"clean_slab_over_the_whole_zone": {"highest_filled": -7.37}, "free_adsorbate": {"highest_filled": -5.62}, "with_the_adsorbate_on_the_mesh": {"highest_filled": -6.44, "lowest_empty": -1.5, "shares_of_those_on_the_adsorbate": [0.01, 0.9]}}}, "runs_below": "They are those on the slab with its adsorbate, and any that ran out of memory. The references' had like inputs, and are left out with their warnings. The first steps were stopped after six on purpose, which the DFT code can call a failure.", "run_times": ["relaxations with a learned potential, and not DFT (154 atoms): 34 s on one shared H100.", "search for poses with the learned potential PET-MAD-S 1.6.0 and D3 (154 atoms): 2,021 s on 16 vCPUs (AMD EPYC).", "r²SCAN+rVV10 first steps from several poses in the DFT code, 3 runs (154 atoms): 240 to 493 s each on 8 vCPUs (AMD EPYC).", "r²SCAN+rVV10 relaxation, 2 runs (154 atoms): 240 to 440 s each on 8 vCPUs (AMD EPYC).", "r²SCAN+rVV10 single point, 2 runs (154 atoms): 221 to 313 s each on 8 vCPUs (AMD EPYC).", "rev-vdW-DF2 and RPBE single points (154 atoms): 51 s on 8 vCPUs (AMD EPYC).", "HSE06 single point (154 atoms): 18 s on one H200.", "ωB97M-V single point (154 atoms): 21 s on one H200."]}